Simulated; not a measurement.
{"formula": "SrBi2Nb2O9", "space_group": "Cmc2_1", "property": "the electronic and static permittivities, Born charges and optical vibrations at Γ", "method": {"name": "the dielectric response, starting from the crystal as relaxed in LDA", "program": "our DFT code", "run_in": "LDA", "as_run": ["Our DFT code calculated the response to a field and the vibrations at Γ by perturbation theory in LDA, for the relaxed crystal."], "by_quantity": ["birefringence: LDA, of the electrons alone, at long wavelengths; in size", "refractive index: LDA, of the electrons alone, at long wavelengths"], "in_general": "Perturbation theory gives the electronic permittivity and, except in most magnets, the Born charges. Where it can't take the ground state's functional, another stands in. Harmonic vibrations give the ions' part. Against measurements, r²SCAN's electronic permittivity was typically 5% off (HSE06's 2%), at worst 31% high or 66% low, and the top frequency 3%. Across 120 crystals, r²SCAN's static permittivity was typically 4% off below 20, and 21% above. Our DFT code gives the electrons' response and force constants. A repeat uses VASP. Our own scripts take slopes where runs give only forces or Berry phases, impose symmetry and sum rules, find the modes, and apply Gonze and Lee's formulas."}, "notes": ["Our DFT code calculated the response to a field and the vibrations at Γ by perturbation theory in LDA, for the relaxed crystal."], "structure": {"cell": {"a": 24.559, "b": 5.486, "c": 5.482}, "sites": [["Sr", "4a", 0, 0.2479, 0], ["Bi", "8b", 0.1995, 0.2218, 0.0551], ["Nb", "8b", 0.0842, 0.2511, 0.4887], ["O", "4a", 0, 0.3021, 0.462], ["O", "8b", 0.0673, 0.0234, 0.7413], ["O", "8b", 0.0862, 0.4631, 0.1852], ["O", "8b", 0.1582, 0.1793, 0.4624], ["O", "8b", 0.2485, 0.4883, 0.2769]], "relaxed_in": "LDA", "starting_structure": "a calculated one from the Materials Project"}, "values": {"electronic_permittivity": 6.14, "static_permittivity": 73.2, "refractive_index": 2.479, "birefringence": 0.049, "lowest_optical_vibration_at_Γ_in_cm⁻¹": 49, "highest_vibration_at_Γ_without_the_longitudinal_shift_in_cm⁻¹": 890, "highest_vibration_at_Γ_with_the_longitudinal_shift_in_cm⁻¹": 890}, "notes_on_the_results": {"notes": ["Electronic permittivity ε∞, with the ions held: 6.04 along a, 6.29 along b and 6.10 along c, with a mean of 6.14. Well below the gap and above the vibrations, the mean gives a refractive index of 2.479, and the birefringence is 0.049.", "Born charges in e, as means over directions, with their range over an element's sites: Sr +2.55, Bi +4.59, Nb +7.78, O −3.21 to −2.81.", "Static permittivity, with the ions free and the cell held: 111 along a, 56.1 along b and 52.6 along c, with a mean of 73.2. Of the 67.0 that the ions add to the mean, 27.6 comes from the vibration at 49 cm⁻¹ (kinetic energy 54% Bi and 30% O) and 8.44 from that at 203 cm⁻¹ (77% O and 11% Nb). The polar vibrations' mean frequency, weighted by what each adds and taken over inverse squares, is 68 cm⁻¹.", "Optical vibrations at Γ, without the longitudinal shift, run from 49 to 890 cm⁻¹, and number 81. The lowest one's kinetic energy is 54% Bi and 30% O, and the highest one's 100% O. With the field that a long polar wave brings, the highest frequency in any direction is 890 cm⁻¹."]}, "run_times": {"this_calculation": ["Our DFT code, LDA DFPT Γ-point phonons, permittivity and Born charges with their ground state (28 atoms, 48 k-points, further k-points of its own for the field's response): 97 s on 16 vCPUs (AMD EPYC).", "Our DFT code, LDA DFPT Γ-point phonons with their ground state (28 atoms, 160 k-points): 5.8 min on 16 vCPUs (Intel Xeon).", "Together these used 2.0 vCPU-hours."]}}